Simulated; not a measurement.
{"formula": "YScZr2P4", "space_group": "P2/m", "property": "optical response and colour of a metal", "method": {"name": "r²SCAN", "program": "dft", "known_error": "In our tests on 21 metals, its reflectance near 633 nm missed the measured one by 4 percentage points in the median, but by 19 to 28 in copper, TiN and AuAl₂, and in an earlier test by 38 in VN."}, "notes": ["The spectrum is that of independent particles, without local fields or spin–orbit coupling. The free electrons' damping isn't calculated, but taken as 0.1 eV. The transitions between bands are smeared by 0.1 eV, and their lifetimes, which would smooth peaks and dips, are left out.", "A reflectance is a flat surface's at normal incidence, and the colour is that of its mirror reflection in daylight. They and ε are means over polarisations. The film is free-standing and has that mean ε, and the sunlight is AM1.5G. The sphere is far smaller than the wavelength, and a value for a range is a mean over photon energy. The dip is the lowest clear local minimum from 390 to 750 nm, and its place is only rough.", "The lowest plasmon is taken as the first energy at which ε₁ rises through zero with an ε₂ under 2, or under 5 if that zero is sharp. The strongest peak of energy loss can lie far higher. Over 8 eV ε₁ often grazes zero, so the plasmon can be many eV wide, and another zero could have counted. Its energy hasn't been tested against measurement."], "structure": {"cell": {"a": 6.573, "b": 3.797, "c": 6.636, "beta": 109.29}, "sites": [["Y", "1a", 0, 0, 0], ["Sc", "1e", 0.5, 0.5, 0], ["Zr", "1f", 0, 0.5, 0.5], ["Zr", "1g", 0.5, 0, 0.5], ["P", "2m", 0.2547, 0, 0.7451], ["P", "2n", 0.2597, 0.5, 0.2598]], "relaxed_in": "r²SCAN", "starting_structure": "a calculated one from the Alexandria database"}, "values": {"unscreened_plasma_energy_of_free_electrons_eV": 4.98, "least_unscreened_plasma_energy_over_polarisations_eV": 4.74, "polarisation_of_plasmon_and_onset": "none, as they are those of the mean ε", "lowest_plasmon_eV": 17.85, "interband_onset_eV": null, "reflectance_percent": {"450 nm": 41, "550 nm": 35, "633 nm": 32, "650 nm": 31}, "permittivity_at_633_nm": {"ε1": 5.7, "ε2": 7.9}, "dip_in_reflectance": {"wavelength_nm": 700, "reflectance_percent": 31}, "interband_ε2": {"0.5 eV": 8.9, "0.75 eV": 8.2, "1 eV": 6.2, "1.25 eV": 6.2, "1.5 eV": 6.5, "2 eV": 7.7, "3 eV": 10, "5 eV": 9.9}, "colour_CIELAB": {"L*": 65, "a*": -1, "b*": -7, "C*": 7}, "sunlight_absorbed_by_an_opaque_piece_percent": 53, "daylight_through_a_10_nm_film_percent": 42, "width_of_hyperbolic_range_eV": 0.0, "absorption_of_a_small_sphere_in_water_um2_per_um3": {"400 to 700 nm": 14, "700 to 1350 nm": 13}, "mean_interband_ε2_from_800_to_2500_nm": 6.9}, "ground_state": {"method": "r²SCAN", "program": "dft", "energy_above_hull_meV_per_atom": 26, "magnetic_order": "none"}, "notes_on_the_results": {"notes": ["The free electrons' plasma energy is 4.98 eV (5.1 at 7° from a, 5.1 along b and 4.7 nearly perpendicular to the ab plane). The mean ε₁ first rises through zero at 1.44 eV, but with an ε₂ of 7.2 that is too damped to count as a plasmon. The lowest zero that is sharp, or has little loss, is the plasmon at 17.85 eV.", "Up to 8 eV, the mean ε₂ of the transitions between bands has a local peak of 12 at 2.7 eV. It is already over 1 at 0.3 eV, the lowest energy that is looked at, so no onset is given. A clear window, in which it stays under 1 just above the plasmon, is looked for only where the plasmon lies under 5 eV.", "Between 0.5 and 5 eV, a small sphere of it in water absorbs with its most prominent peak at 1.33 eV, where its cross-section for each volume is 19 μm² per μm³ and ε is −2.7 + 6.9i for the polarisation that absorbs most. By 5 eV that cross-section has risen further, to 44. The sphere's plasmon needs ε₁ near −3.5 and a small ε₂.", "From 5.31 eV to 6.12 eV, ε₁ is negative for one polarisation and positive for another, and that is the widest of several such stretches. But to count as hyperbolic it has to be larger in size than ε₂ in both, and no such range is 0.05 eV wide. Within that stretch it comes nearest at 5.96 eV, where ε is −0.47 + 7.8i at 35° from a and 0.37 + 8.6i at 16° from c."]}, "run_times": {"this_property": ["r²SCAN single point with independent-particle optics (8 atoms, 384 k-points, 192-point k-mesh for the optics, 102 bands, k·p interpolation between the k-points): 74 s on 4 vCPUs (AMD EPYC)."]}}